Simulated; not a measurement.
{"formula": "Ba2BiSbO6", "space_group": "Fm-3m", "property": "Seebeck coefficient against doping and temperature", "of": {"carriers": "holes"}, "method": {"name": "Boltzmann equation at a constant relaxation time, on HSE06's bands with spin–orbit coupling, as our own script fitted them to its levels and r²SCAN's", "program": "The DFT code and BoltzTraP2 26.3.1", "known_error": "In our only tests with gaps over 1 eV in r²SCAN, on three oxides and TiCoSb, whose gaps reach 2.2 eV, it fell short of all 14 measured coefficients, typically by a third."}, "notes": ["BoltzTraP2 interpolated the bands from 146 k-points that symmetry leaves distinct, and misses further points near the edges by about 1 meV.", "Each mass is that of one parabolic band with as many holes and the same conductivity or Seebeck coefficient.", "While one sign of carrier conducts, the coefficient depends on how the relaxation time changes with energy, and not on its length. The second set of values has scattering in proportion to the density of states, which in doped crystals missed measurements by more, nearly always falling short, and sometimes had the wrong sign.", "The highest power factor is sought among the dopings of 10¹⁷ to 10²¹ per cm³ that give the coefficient the carriers' own sign, and leave the Fermi level within 0.5 eV of the gap.", "Doping only moves the Fermi level in the static crystal's bands, which is crude at 10²¹ per cm³. Phonon drag and polarons are left out, and whether the crystal can be so doped or so heated isn't calculated.", "The remaining notes are on the crystal's structure and ground state.", "A measured crystal that otherwise matches it is reported with a distortion to a lower symmetry, which the calculated one lacks.", "A real form can lie above another if it is made at high pressure or temperature. DFT can also misrank two forms, as r²SCAN puts rutile above anatase, and hcp Co above bcc.", "With spin–orbit coupling a gap in r²SCAN is usually too narrow, so it needn't be nearer the real one than the gap without."], "caution": "The crystal's structure or ground state is in some doubt; see the notes after the results.", "values": {"net_doping_per_cm3": [1e+18, 1e+19, 1e+20, 1e+21], "seebeck_coefficient_microvolt_per_K": {"300 K": [598, 401, 213, 59], "600 K": [681, 483, 286, 99], "900 K": [719, 520, 322, 128]}, "seebeck_coefficient_with_scattering_by_density_of_states_microvolt_per_K": {"300 K": [540, 344, 163, 60], "600 K": [648, 450, 259, 99], "900 K": [703, 505, 309, 130]}, "conductivity_over_relaxation_time_1e18_per_ohm_m_s": {"300 K": [0.047, 0.47, 4.6, 44], "600 K": [0.045, 0.45, 4.5, 42], "900 K": [0.043, 0.43, 4.3, 41]}, "fermi_level_below_the_valence_band_top_eV": {"300 K": [-0.11, -0.05, 0.02, 0.15], "600 K": [-0.28, -0.16, -0.04, 0.15], "900 K": [-0.47, -0.29, -0.11, 0.13]}, "conductivity_mass_in_electron_masses": {"300 K": [0.6, 0.6, 0.61, 0.64], "600 K": [0.63, 0.63, 0.63, 0.67], "900 K": [0.65, 0.66, 0.66, 0.69]}, "seebeck_mass_in_electron_masses": {"300 K": [2.3, 2.3, 2.3, 2.0], "600 K": [2.1, 2.1, 2.1, 1.8], "900 K": [1.9, 1.9, 1.9, 1.6]}, "highest_power_factor_over_relaxation_time_1e10_W_per_m_K2_s": {"300 K": 25, "600 K": 52, "900 K": 72}, "doping_at_that_power_factor_per_cm3": {"300 K": 3e+20, "600 K": 4e+20, "900 K": 6e+20}, "seebeck_coefficient_at_that_power_factor_microvolt_per_K": {"300 K": 134, "600 K": 166, "900 K": 176}, "gap_of_these_bands_eV": 2.44}, "structure": {"cell": {"a": 8.578}, "sites": [["Ba", "8c", 0.25, 0.25, 0.25], ["Bi", "4a", 0, 0, 0], ["Sb", "4b", 0.5, 0.5, 0.5], ["O", "24e", 0.2678, 0, 0]], "relaxed_in": "r²SCAN", "starting_structure": "a calculated one from the Materials Project"}, "ground_state": {"method": "r²SCAN", "program": "dft", "energy_above_hull_meV_per_atom": 7, "magnetic_order": "none"}, "notes_on_the_results": {"notes": ["The bands are r²SCAN's, corrected by a fit to HSE06's own levels at 47 k-points. Near the edges the fit misses a point that is left out of it by about 2 meV, on average.", "The bands have a gap of 2.44 eV, against a gap of 1.94 eV in r²SCAN with spin–orbit coupling.", "Within 0.3 eV of their top, the valence bands have maxima at X (3 valleys). Valleys with a barrier of under 15 meV between them count as one.", "The remaining notes are on the crystal's structure and ground state.", "The crystal lies 7 meV per atom above another structure of this formula, a measured one (COD 2100574) in space group R-3.", "Without spin–orbit coupling, a wide gap in r²SCAN of an oxide of Bi is typically within about 10% of the measured edge of absorption."]}, "run_times": {"this_property": ["r²SCAN+SOC single point with band energies, 3 runs (10 atoms, 4×4×4 k-mesh): from 13 s (bands at 4 k-points) to 20 s (bands at 16 k-points) on 4 vCPUs (Intel Xeon), summing to 47 s.", "r²SCAN+SOC single point with band energies, 2 runs (10 atoms, 4×4×4 k-mesh): 18 s (bands at 79 k-points) and 22 s (bands at 87 k-points) on 16 vCPUs (Intel Xeon).", "Gaussian-process model of a hybrid's correction to the bands, 3 runs: 1 to 2 s each on 4 vCPUs (AMD EPYC), summing to 4 s.", "HSE06+SOC single point with band energies, 2 runs (10 atoms, 3×3×3 k-mesh, light settings): 31 s (bands at 19 k-points) and 2.4 min (bands at 24 k-points) on 16 vCPUs.", "BoltzTraP2, band interpolation and Boltzmann transport (10 atoms, 2 bands, 146 irreducible k-points): 4 s on 4 vCPUs (AMD EPYC).", "BoltzTraP2, band interpolation and search for valleys (10 atoms, 2 bands, 146 irreducible k-points): 3 s on 4 vCPUs (AMD EPYC).", "Together these used 61 vCPU-minutes."]}}